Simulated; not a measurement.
{"material": "amorphous Si₇₁H₁₉O₁₀ at 2.207 g/cm³", "nominal_atomic_percent": {"H": 19.0, "O": 10.0, "Si": 71.0}, "how_its_cells_were_made": "Learned potentials (NEPs) cooled 6 melts of about 116 atoms (starting temperature 2500 to 3100 K) at 5.4 to 110 K/ps, at the stated density. Of several coolings of each, the amorphous one of lowest energy was annealed by the learned potential PET-MAD. The amorphous ones were 6 from NEP89. VASP, in r²SCAN+rVV10 without spin, then relaxed each glass's atoms at 0 K. Springs hindered gas molecules from forming while it was hot, and O from bonding to C or H. The density is an input. So fast a quench leaves far more dangling bonds than a real film has, and the composition may really crystallise or unmix.", "cell": "Number 4 of 6. One cell's values scatter about the glass's.", "atoms_in_the_cell": {"H": 22, "O": 11, "Si": 81}, "structure": {"method": "A learned potential's quench, last relaxed in r²SCAN+rVV10 by our DFT code.", "cubic_cell_side_angstrom": 12.3, "positions_angstrom": {"H": [[10.1, 9.66, 3.41], [3.59, 7.57, 4.04], [9.91, 4.26, 6.25], [9.68, 6.94, 8.5], [7.56, 11.13, 8.43], [5.62, 10.45, 4.26], [4.45, 11.55, 5.9], [9.02, 0.09, 6.8], [9.44, 6.53, 3.39], [5.25, 5.5, 7.18], [10.97, 5.43, 3.29], [6.9, 11.73, 5.43], [4.1, 7.59, 6.91], [11.68, 4.59, 7.62], [8.67, 11.48, 4.16], [10.27, 4.87, 9.06], [1.83, 7.36, 7.69], [9.89, 8.9, 1.37], [3.1, 9.73, 5.65], [2.2, 10.04, 3.97], [5.64, 10.07, 7.45], [9.76, 10.99, 12.25]], "O": [[6.13, 7.86, 5.84], [12.06, 7.81, 3.91], [6.48, 7.33, 8.65], [12.01, 10.91, 4.91], [10.08, 9.95, 6.24], [0.17, 8.73, 6.32], [7.63, 6.04, 6.61], [8.29, 8.49, 7.26], [0.39, 6.15, 5.88], [8.29, 8.66, 4.66], [10.3, 7.37, 5.81]], "Si": [[6.88, 7.84, 4.33], [6.08, 10.99, 8.53], [9.4, 10.88, 2.99], [9.59, 2.13, 2.14], [1.4, 1.78, 7.73], [11.16, 3.45, 1.1], [12.19, 11.17, 8.32], [5.05, 4.8, 4.31], [0.94, 12.04, 1.97], [3.05, 2.54, 0.55], [9.26, 8.61, 5.96], [9.02, 10.75, 10.96], [9.46, 4.06, 10.01], [10.31, 1.91, 10.11], [8.31, 3.46, 3.7], [7.06, 7.46, 7.16], [1.87, 9.9, 2.53], [5.63, 0.15, 5.12], [11.7, 10.18, 6.31], [1.01, 4.14, 10.74], [6.03, 3.1, 3.03], [4.66, 7.43, 1.02], [12.09, 4.47, 3.04], [7.24, 3.99, 9.32], [6.31, 0.06, 1.23], [2.21, 2.39, 4.41], [4.54, 11.46, 12.25], [2.78, 1.28, 2.5], [4.03, 9.68, 1.53], [12.04, 2.17, 11.63], [8.38, 0.77, 10.77], [11.5, 1.14, 8.27], [7.28, 9.36, 11.81], [3.24, 7.49, 8.1], [9.82, 4.92, 12.18], [5.09, 0.8, 8.52], [6.71, 7.1, 12.02], [3.89, 6.01, 9.74], [5.07, 0.92, 3.0], [9.15, 3.04, 5.85], [1.59, 5.81, 2.37], [3.12, 6.62, 11.84], [3.17, 3.85, 9.76], [5.8, 9.54, 3.08], [0.0, 9.9, 11.61], [0.66, 12.21, 11.99], [0.02, 3.03, 4.85], [10.14, 1.01, 6.39], [10.85, 6.86, 11.61], [6.39, 1.89, 10.08], [7.23, 3.14, 7.12], [2.91, 11.04, 6.34], [0.51, 7.95, 2.45], [2.89, 0.76, 9.21], [10.67, 7.54, 9.41], [0.32, 6.44, 10.1], [0.42, 4.65, 6.56], [1.64, 0.6, 5.7], [1.61, 8.21, 11.03], [5.37, 1.92, 6.54], [4.87, 2.97, 11.49], [3.29, 9.16, 9.7], [8.1, 5.89, 3.28], [10.99, 0.3, 2.73], [2.79, 0.61, 11.51], [6.53, 3.62, 0.76], [6.34, 5.04, 6.25], [5.34, 10.08, 10.56], [7.89, 1.66, 0.58], [10.89, 9.84, 9.74], [3.8, 6.41, 3.1], [2.28, 10.92, 8.59], [2.08, 4.72, 0.39], [3.78, 3.41, 5.7], [11.77, 0.32, 4.9], [11.22, 8.51, 0.84], [2.4, 3.88, 7.5], [7.46, 10.39, 1.68], [7.85, 5.54, 0.97], [6.19, 6.16, 9.82], [11.89, 7.47, 5.47]]}}, "density": {"method": "It's an input.", "g_per_cm3": 2.21}, "pressure": {"method": "The static pressure at that density, in r²SCAN+rVV10 by our DFT code.", "known_error": "It was within 1.5 GPa of VASP's in 19 films. It depends on the quench, and isn't a prediction of a deposited film's stress.", "gpa": 1.7}, "thermal_conductivity": {"method": "Calculated by the harmonic theory of Allen and Feldman, in r²SCAN+rVV10 without spin, by our plane-wave PAW DFT code. That relaxed the cell's atoms again at its volume, to 0.003 eV/Å, and found its force constants by perturbation theory, at 500 eV and the k-point (¼, ¼, ¼). They were interpolated to 4×4×4 wavevectors, with the long-ranged forces of the Born charges. A mode's diffusivity sums its couplings to the others by the heat flux, and we gave that sum's delta function a Gaussian's standard deviation of 1.2 meV, which is four spacings of the lower half of the modes. The modes have Bose–Einstein statistics, and the structure is frozen at every temperature. Anharmonicity, the long free paths of sound waves, any electrons' heat and a film's interfaces are left out.", "known_error": "It failed its check, and can read far too low. For 17 films of silicon nitride, silicon and carbon at room temperature, it gave a median 0.7 of the measured value, and 0.4 to 1.0 for eight in ten. It told them apart no better than one constant does. Hydrogenated silicon came out at a third of the measured value, and a bulk diamond-like carbon at under a tenth. Three carbon films read 0.8 to 1.5 at room temperature, and 0.4 to 0.9 at 100 K.", "cautions": ["Some of these results are doubtful; see the notes after them."], "at_300_k_w_per_m_k": 0.587, "along_x_y_and_z_at_300_k_w_per_m_k": [0.576, 0.639, 0.547], "by_temperature_w_per_m_k": {"100 K": 0.363, "150 K": 0.467, "200 K": 0.528, "250 K": 0.564, "300 K": 0.587, "400 K": 0.614, "500 K": 0.627, "600 K": 0.635}, "notes_on_the_results": {"cautions": ["In this cell, halving or doubling the Gaussian changes the value at 100 K by 11%."]}}, "dielectric_response": {"method": "Perturbation theory in r²SCAN+rVV10 by our DFT code, on a shifted 2×2×2 mesh, with the ions' part from the harmonic modes at Γ. One soft mode can dominate that part in a cell.", "known_error": "These weren't checked against measurements, and defect levels in a quenched cell's gap can inflate them. In 16 cells the electronic constant was a median 7% above that of a method in VASP, and the static one 11%.", "electronic_dielectric_constant": 11.4, "static_dielectric_constant": 13.0, "mean_born_charges_e": {"H": -0.6, "O": -2.46, "Si": 0.5}}, "run_times": ["r²SCAN+rVV10 relaxation, perturbation theory with a field and Allen–Feldman sums in our DFT code (114 atoms): 1,775 s on 16 vCPUs (AMD EPYC)."]}